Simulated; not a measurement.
{"formula": "Hf6BAs2", "space_group": "P-62m", "property": "plasma frequency and Fermi velocity", "method": {"name": "r²SCAN", "program": "The DFT code and BoltzTraP2 26.3.1", "known_error": "In our tests on 28 metals, its plasma frequencies missed the measured ones by 13% in the median and were mostly too high, most of all in the magnets Fe and FeSn, at 1.7 and 2.6 times the measured."}, "notes": ["BoltzTraP2 interpolated the bands from 120 irreducible k-points. The sums over the Fermi surface are at 300 K, without spin–orbit coupling. The plasma frequency is Drude's, unscreened. All electrons are taken to have one mean free path λ, which isn't calculated. Correlations that make electrons heavier are left out."], "values": {"plasma_frequency_eV": 2.62, "rms_fermi_velocity_1e5_m_per_s": 4.46, "resistivity_times_mean_free_path_1e-16_ohm_m2": 33.5, "lowest_plasma_frequency_eV": 1.37, "highest_plasma_frequency_eV": 4.09, "resistivity_times_mean_free_path_along_best_axis_1e-16_ohm_m2": 14.0, "resistivity_times_mean_free_path_along_worst_axis_1e-16_ohm_m2": 109}, "structure": {"cell": {"a": 7.192, "c": 3.598}, "sites": [["Hf", "3f", 0.4045, 0, 0], ["Hf", "3g", 0.7615, 0, 0.5], ["B", "1a", 0, 0, 0], ["As", "2d", "1/3", "2/3", 0.5]], "relaxed_in": "r²SCAN", "starting_structure": "a calculated one from the Open Quantum Materials Database"}, "ground_state": {"method": "r²SCAN", "program": "dft", "energy_above_hull_meV_per_atom": 10, "magnetic_order": "none"}, "notes_on_the_results": {"notes": ["The plasma frequency is 1.37 eV in the ab plane and 4.09 along c, with a root mean square of 2.62. On their own k-mesh, these sums have 0.24 states per eV and atom at the Fermi level.", "The resistivity times λ is 109 × 10⁻¹⁶ Ω m² in the ab plane and 14.0 along c, with a harmonic mean of 33.5."]}, "run_times": {"this_property": ["r²SCAN single point with band energies, 2 runs (9 atoms, 396 k-points): 37 s (bands at 56 k-points) and 51 s (bands at 120 k-points) on 4 vCPUs (AMD EPYC).", "r²SCAN single point with band energies (9 atoms, 396 k-points, bands at 320 k-points): 32 s on 16 vCPUs (AMD EPYC).", "BoltzTraP2, band interpolation and Boltzmann transport, 2 runs (9 atoms, 4 bands): 3 s (56 irreducible k-points) and 3 s (120 irreducible k-points) on 4 vCPUs (AMD EPYC).", "Together these used 15 vCPU-minutes."]}}